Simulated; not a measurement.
{"material": "amorphous SiO₂/largely crystalline HfO₂ with an oxide layer of 75% Tl and 25% La", "family": "dipole layers between amorphous silica and largely crystalline hafnia", "design": {"dopant": "Tl", "codopant": "La", "share": 25}, "added_cations_1e14_per_cm2": {"La": 1.81, "Tl": 5.44}, "method": "Learned potentials made this structure. NEP89 quenched the two films, and PET-MAD relaxed them, and then, with every mass set to 25 u, melted the middle of the stack at 5000 K, held it at 3200 K for 4.5 ps, cooled it to 1400 K in 9 ps and then to 100 K, and relaxed it. r²SCAN at 500 eV (PAW, Γ point, dipole correction) then relaxed it for up to 12 steps, towards 0.12 eV/Å. Atoms tagged 0 stayed where the potentials put them, and those tagged 2 moved as one body. The undoped stacks' and crystalline oxides' values were calculated beforehand in the DFT code, with the same PAW files. A threshold shift is the vacuum step of a blank, which is the same stack with a layer of HfO₂, less this stack's.", "check_against_measurements": "This method missed its check: for six elements, differences between mean shifts were 0.32 V off, where 0.25 was allowed and predicting no change gives 0.44. That supports a large change's direction, and not its size. The other quantities are unchecked. No measured shift was compared for Tl.", "limits": "There is no silicon channel, gate metal or fixed charge, and the layer was put at the interface by hand. The potentials have no explicit long-range electrostatics. PET-MAD's energies favour large dipoles more than r²SCAN's do, so it probably exaggerates differences between layers. The slab's free faces can set its gap. The melt's height is fixed by an assumed volume for each oxide, which the added thickness mostly repeats.", "note": "This is one small glass. Its step scatters from glass to glass by 0.6 to 1.2 V, depending on the layer, so only the mean of many is a prediction. A state's shares are as the DFT code divides it among the atoms, and another division would give other shares.", "zero_of_the_shifts": "The blank only adds HfO₂ to HfO₂, which should shift nothing, yet its vacuum step lies 0.26 ± 0.05 V from that of the stack with no layer, for an unknown cause. So the zero of these shifts is unsure by about that much, and those from the blank were mostly more negative than the measured ones.", "threshold_shift_of_all_cells_V": {"mean": -1.09, "standard_error": 0.087, "cells": 125, "mean_from_the_stack_with_no_layer": -0.82}, "r2SCAN": {"vacuum_step_hafnia_less_silica_eV": -0.33, "slab_gap_eV": 2.769, "highest_filled_state_shares": {"O": 0.61, "Si": 0.0, "Hf": 0.03, "Tl": 0.35, "La": 0.01}, "lowest_empty_state_shares": {"O": 0.37, "Si": 0.01, "Hf": 0.08, "Tl": 0.5, "La": 0.04}, "threshold_shift_V": -0.418, "largest_force_left_eV_per_angstrom": 0.105, "dopants": {"La": {"effective_coordination_number": 4.02, "oxygen_bond_angstrom": 2.307, "share_of_its_oxygens_on_Si": 0.12, "share_of_its_oxygens_on_Hf": 0.75}, "Tl": {"effective_coordination_number": 3.22, "oxygen_bond_angstrom": 2.571, "share_of_its_oxygens_on_Si": 0.21, "share_of_its_oxygens_on_Hf": 0.74}}, "Si_O_Si_bridges": 47, "oxygens_on_one_Si": 2, "O_O_bonds": 0}, "structure_from_the_learned_potentials": {"cell_angstrom": [10.5, 10.5, 29.0], "elements": "O Si Si O Si Si O O O O O O O O Si Si O Si O O Si O Si O O O O O O O O O Si Si Si Si O Si O O O O O O O O O Si Si Si O O Si O Si Si Si O O Si O Si O O O O O O O O Si O O O O Hf O Hf Hf O O Hf O O Hf O O O O O O O O O Hf O O O O Hf Hf O Hf Hf Hf O O Hf O Hf O O Hf Hf Hf O Hf O Hf Hf O Hf O O O O O O O O O O O O Hf O O Hf O O Hf Hf O O Tl La Tl La O O Tl O O Tl O Tl Tl O", "tags": "00111101010010011110101010000111100000111001111110000100010111100000100121211221211121122222111212121221122221222221121211111112212111122221121211111111111111", "positions_angstrom": [[3.792, 8.636, 7.545], [7.759, 6.128, 5.812], [9.548, 1.003, 9.167], [4.407, 3.914, 12.026], [10.475, 8.717, 8.77], [2.011, 9.6, 10.993], [2.529, 9.743, 5.616], [4.082, 5.021, 9.685], [0.84, 8.974, 7.419], [9.683, 7.319, 8.934], [9.82, 1.981, 7.947], [0.315, 0.647, 5.927], [1.055, 8.747, 9.998], [5.934, 2.507, 5.521], [5.158, 8.145, 8.286], [6.947, 10.258, 11.382], [7.872, 3.638, 11.765], [3.138, 1.272, 8.984], [2.391, 5.014, 11.543], [5.305, 6.587, 7.904], [10.06, 0.218, 11.698], [7.894, 6.068, 7.423], [3.659, 5.378, 12.583], [7.062, 10.428, 5.476], [6.362, 3.049, 9.667], [6.581, 5.103, 5.363], [7.075, 1.338, 7.673], [5.059, 8.904, 5.238], [7.426, 7.683, 5.403], [4.93, 8.225, 9.868], [3.185, 8.797, 11.777], [6.316, 0.26, 9.961], [7.292, 4.323, 10.301], [0.003, 4.905, 5.95], [1.467, 10.311, 6.7], [2.9, 5.617, 5.745], [6.392, 8.9, 7.543], [5.436, 4.038, 5.829], [4.545, 6.734, 12.202], [5.97, 9.086, 11.998], [8.439, 1.702, 10.143], [0.161, 3.307, 5.797], [8.515, 2.015, 5.624], [6.564, 5.637, 10.727], [0.92, 10.004, 12.225], [0.205, 0.847, 10.31], [2.915, 2.686, 9.844], [8.213, 2.086, 11.733], [6.121, 1.574, 8.951], [7.073, 1.446, 6.055], [10.377, 5.223, 7.549], [4.625, 1.343, 8.253], [3.629, 8.592, 5.909], [8.67, 4.743, 9.484], [6.535, 8.962, 5.904], [9.963, 1.967, 6.327], [4.356, 5.309, 8.168], [9.538, 1.537, 12.539], [9.2, 5.596, 5.229], [3.383, 3.99, 10.681], [2.907, 0.188, 10.175], [4.657, 8.18, 11.451], [9.361, 9.939, 8.743], [1.372, 5.433, 5.277], [4.016, 4.548, 5.158], [2.956, 5.472, 7.37], [5.168, 4.098, 7.444], [2.117, 0.875, 7.774], [8.605, 9.851, 11.498], [3.246, 7.139, 5.337], [9.157, 5.873, 8.402], [6.942, 1.17, 12.253], [4.286, 7.393, 23.842], [9.876, 1.344, 17.914], [0.789, 10.208, 23.798], [6.048, 0.149, 19.647], [9.575, 9.202, 18.066], [0.788, 3.588, 22.308], [4.289, 8.839, 22.32], [0.815, 1.141, 20.019], [6.04, 5.003, 21.826], [2.559, 5.194, 19.755], [7.804, 9.028, 20.134], [5.842, 1.363, 17.952], [4.288, 3.587, 22.31], [2.487, 3.97, 18.073], [2.591, 9.109, 18.171], [6.04, 10.252, 21.836], [0.787, 4.953, 23.783], [7.786, 10.207, 23.797], [7.79, 4.954, 23.783], [2.538, 5.001, 21.827], [7.774, 4.265, 20.07], [9.235, 6.714, 18.658], [2.545, 10.492, 19.71], [7.786, 2.149, 23.838], [7.576, 7.303, 16.38], [7.786, 7.394, 23.841], [10.166, 4.143, 17.966], [6.037, 6.249, 23.413], [7.837, 8.12, 18.275], [4.286, 2.147, 23.841], [0.788, 8.841, 22.323], [0.848, 2.542, 18.524], [6.125, 5.924, 16.55], [2.539, 2.473, 22.025], [9.538, 7.726, 22.031], [7.788, 8.84, 22.321], [9.537, 10.253, 21.841], [5.882, 5.019, 19.739], [6.037, 7.726, 22.03], [2.537, 10.254, 21.838], [9.537, 6.248, 23.413], [9.536, 1.006, 23.422], [2.538, 6.249, 23.413], [0.813, 6.3, 19.955], [9.671, 5.048, 19.668], [0.788, 2.149, 23.837], [9.542, 0.084, 19.633], [6.037, 1.002, 23.419], [2.443, 1.345, 17.98], [0.713, 7.757, 18.5], [4.294, 6.346, 20.019], [4.271, 9.109, 20.189], [0.846, 3.779, 20.209], [4.222, 1.14, 19.808], [7.818, 1.078, 19.769], [9.537, 2.474, 22.027], [4.292, 10.205, 23.794], [4.264, 3.773, 20.107], [4.289, 4.953, 23.783], [5.979, 9.184, 18.15], [2.577, 6.652, 18.315], [0.781, 9.095, 20.132], [4.3, 7.825, 18.603], [9.539, 5.001, 21.825], [6.036, 2.474, 22.026], [7.786, 3.588, 22.308], [2.538, 7.727, 22.03], [5.449, 4.351, 17.82], [4.214, 2.541, 18.072], [2.538, 1.004, 23.42], [6.374, 6.646, 18.631], [0.788, 7.394, 23.842], [7.838, 2.773, 17.391], [5.581, 2.898, 14.357], [9.46, 5.752, 15.725], [2.474, 5.625, 16.23], [3.341, 5.296, 14.117], [7.134, 1.473, 15.194], [7.487, 6.45, 12.724], [4.157, 2.548, 16.044], [4.484, 6.981, 16.584], [9.179, 0.327, 15.456], [0.769, 7.144, 16.546], [2.182, 10.259, 15.988], [5.484, 10.407, 15.936], [6.397, 4.899, 14.907]]}, "structure_after_r2SCAN": {"cell_angstrom": [10.5, 10.5, 29.0], "elements": "O Si Si O Si Si O O O O O O O O Si Si O Si O O Si O Si O O O O O O O O O Si Si Si Si O Si O O O O O O O O O Si Si Si O O Si O Si Si Si O O Si O Si O O O O O O O O Si O O O O Hf O Hf Hf O O Hf O O Hf O O O O O O O O O Hf O O O O Hf Hf O Hf Hf Hf O O Hf O Hf O O Hf Hf Hf O Hf O Hf Hf O Hf O O O O O O O O O O O O Hf O O Hf O O Hf Hf O O Tl La Tl La O O Tl O O Tl O Tl Tl O", "tags": "00111101010010011110101010000111100000111001111110000100010111100000100121211221211121122222111212121221122221222221121211111112212111122221121211111111111111", "positions_angstrom": [[3.792, 8.636, 7.545], [7.759, 6.128, 5.812], [9.555, 1.006, 9.174], [4.421, 3.926, 11.993], [10.48, 8.718, 8.774], [2.016, 9.597, 10.991], [2.529, 9.743, 5.616], [4.07, 5.02, 9.674], [0.84, 8.974, 7.419], [9.681, 7.323, 8.922], [9.82, 1.981, 7.947], [0.315, 0.647, 5.927], [1.067, 8.734, 9.992], [5.934, 2.507, 5.521], [5.158, 8.145, 8.286], [6.958, 10.266, 11.384], [7.873, 3.641, 11.762], [3.14, 1.272, 8.985], [2.395, 5.018, 11.528], [5.305, 6.587, 7.904], [10.071, 0.227, 11.699], [7.894, 6.068, 7.423], [3.673, 5.385, 12.556], [7.062, 10.428, 5.476], [6.364, 3.051, 9.663], [6.581, 5.103, 5.363], [7.075, 1.338, 7.673], [5.059, 8.904, 5.238], [7.426, 7.683, 5.403], [4.937, 8.243, 9.861], [3.195, 8.801, 11.766], [6.323, 0.265, 9.96], [7.289, 4.334, 10.308], [0.003, 4.905, 5.95], [1.467, 10.311, 6.7], [2.9, 5.617, 5.745], [6.392, 8.9, 7.543], [5.436, 4.038, 5.829], [4.55, 6.735, 12.166], [5.977, 9.093, 11.99], [8.452, 1.714, 10.138], [0.161, 3.307, 5.797], [8.515, 2.015, 5.624], [6.566, 5.65, 10.721], [0.931, 10.007, 12.212], [0.216, 0.846, 10.304], [2.913, 2.687, 9.837], [8.224, 2.09, 11.732], [6.123, 1.577, 8.957], [7.073, 1.446, 6.055], [10.377, 5.223, 7.549], [4.625, 1.343, 8.253], [3.629, 8.592, 5.909], [8.67, 4.745, 9.478], [6.535, 8.962, 5.904], [9.963, 1.967, 6.327], [4.356, 5.309, 8.168], [9.558, 1.552, 12.521], [9.2, 5.596, 5.229], [3.38, 3.991, 10.674], [2.907, 0.185, 10.168], [4.67, 8.184, 11.444], [9.37, 9.943, 8.742], [1.372, 5.433, 5.277], [4.016, 4.548, 5.158], [2.956, 5.472, 7.37], [5.168, 4.098, 7.444], [2.117, 0.875, 7.774], [8.618, 9.86, 11.493], [3.246, 7.139, 5.337], [9.157, 5.873, 8.402], [6.953, 1.177, 12.242], [4.575, 7.672, 23.797], [10.156, 1.64, 17.854], [1.078, 10.486, 23.752], [6.348, 0.427, 19.615], [9.847, 9.494, 18.024], [1.077, 3.866, 22.262], [4.578, 9.118, 22.275], [1.091, 1.433, 19.976], [6.329, 5.281, 21.78], [2.843, 5.482, 19.724], [8.077, 9.314, 20.08], [6.156, 1.658, 17.928], [4.576, 3.865, 22.264], [2.79, 4.262, 18.036], [2.887, 9.411, 18.122], [6.329, 10.531, 21.79], [1.076, 5.231, 23.737], [8.075, 10.485, 23.751], [8.079, 5.232, 23.737], [2.827, 5.28, 21.781], [8.066, 4.552, 20.006], [9.509, 7.008, 18.643], [2.828, 10.784, 19.673], [8.074, 2.428, 23.793], [7.857, 7.553, 16.326], [8.074, 7.672, 23.795], [10.505, 4.474, 17.897], [6.326, 6.528, 23.367], [8.114, 8.401, 18.225], [4.575, 2.426, 23.795], [1.077, 9.119, 22.277], [1.133, 2.83, 18.471], [6.382, 6.197, 16.501], [2.828, 2.751, 21.98], [9.827, 8.005, 21.985], [8.077, 9.119, 22.276], [9.826, 10.531, 21.795], [6.176, 5.306, 19.695], [6.326, 8.004, 21.984], [2.826, 10.532, 21.792], [9.826, 6.526, 23.367], [9.825, 1.284, 23.376], [2.826, 6.527, 23.367], [1.087, 6.583, 19.936], [9.959, 5.33, 19.622], [1.077, 2.428, 23.792], [9.819, 0.378, 19.598], [6.326, 1.28, 23.374], [2.738, 1.636, 17.961], [0.974, 8.041, 18.495], [4.585, 6.626, 19.974], [4.558, 9.389, 20.144], [1.129, 4.058, 20.159], [4.517, 1.42, 19.78], [8.109, 1.372, 19.753], [9.826, 2.752, 21.981], [4.581, 10.484, 23.749], [4.56, 4.057, 20.059], [4.578, 5.231, 23.737], [6.261, 9.47, 18.097], [2.84, 6.962, 18.314], [1.073, 9.385, 20.086], [4.583, 8.108, 18.573], [9.828, 5.28, 21.779], [6.325, 2.752, 21.981], [8.075, 3.867, 22.262], [2.827, 8.006, 21.985], [5.74, 4.631, 17.773], [4.515, 2.818, 18.07], [2.827, 1.282, 23.375], [6.661, 6.933, 18.587], [1.077, 7.672, 23.796], [8.117, 3.113, 17.298], [5.769, 3.144, 14.321], [9.752, 6.101, 15.664], [2.701, 5.906, 16.235], [3.402, 5.305, 14.094], [7.354, 1.752, 15.112], [7.597, 6.534, 12.733], [4.429, 2.782, 16.034], [4.745, 7.24, 16.544], [9.394, 0.563, 15.505], [1.038, 7.452, 16.521], [2.391, 10.548, 15.989], [5.715, 10.69, 15.921], [6.526, 5.231, 14.803]]}, "run_times": ["melt and quench of 2 cells with the learned potential PET-MAD, 64 runs (158 atoms): 2,806 to 4,915 s each on 4 vCPUs (AMD EPYC, Intel Xeon).", "r²SCAN relaxation, 125 runs (158 atoms): 82 to 870 s each on 16 vCPUs (AMD EPYC, Intel Xeon).", "HSE06 single point, 4 runs (158 atoms): 416 to 994 s each on 16 vCPUs (AMD EPYC, Intel Xeon)."]}